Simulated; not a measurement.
{"formula": "Sc2NiPdBi2", "space_group": "Pm", "property": "Bader charges", "method": {"name": "r²SCAN, with Bader's analysis of the density", "program": "our DFT code", "known_error": "In our tests on over 100 crystals, our DFT code's and VASP's mean charges of an element differed by 0.01 e in the median, and by about 0.3 e at most, in perchlorates, where our DFT code's match a calculation with all the electrons."}, "notes": ["Sites are numbered by element in the order of the structure's list, and are given only where an element's atoms differ by 0.05 e or more.", "A Bader charge is not an oxidation state: in a salt it's usually smaller, and in an alloy it also counts how the atoms share the space.", "Our own script averages the atoms' charges, and gives any maximum of the density on a bond between two like atoms of a non-metal or metalloid to those atoms.", "The values leave out spin–orbit coupling.", "The remaining notes are on the crystal's structure and ground state.", "Without spin–orbit coupling, the gap in r²SCAN of a compound of Pb, Bi or Po can be far wider than the real one, as it is in PbTe and Bi₂Te₃."], "values": {"mean_charges_e": {"Sc": 1.56, "Ni": -0.85, "Pd": -1.16, "Bi": -0.56}, "charges_of_unlike_sites_e": {"Bi1": -0.5, "Bi2": -0.63, "Bi3": -0.56, "Bi4": -0.56, "Bi5": -0.61, "Bi6": -0.55, "Bi7": -0.44, "Bi8": -0.62}, "mean_basin_volumes_Å3": {"Sc": 12.1, "Ni": 18.1, "Pd": 23.4, "Bi": 31.1}}, "structure": {"cell": {"a": 7.78, "b": 4.478, "c": 14.883, "beta": 99.83}, "sites": [["Sc", "1a", 0, 0, 0], ["Sc", "1a", 0.2452, 0, 0.7516], ["Sc", "1a", 0.4934, 0, 0.502], ["Sc", "1a", 0.7467, 0, 0.245], ["Sc", "1b", 0.0014, 0.5, 0.503], ["Sc", "1b", 0.2458, 0.5, 0.2451], ["Sc", "1b", 0.5003, 0.5, 0.0018], ["Sc", "1b", 0.7556, 0.5, 0.7543], ["Ni", "1a", 0.1854, 0, 0.5652], ["Ni", "1a", 0.6869, 0, 0.0623], ["Ni", "1a", 0.94, 0, 0.8154], ["Ni", "1b", 0.1862, 0.5, 0.0615], ["Pd", "1a", 0.4319, 0, 0.309], ["Pd", "1b", 0.4363, 0.5, 0.8144], ["Pd", "1b", 0.6859, 0.5, 0.566], ["Pd", "1b", 0.9361, 0.5, 0.3096], ["Bi", "1a", 0.1237, 0, 0.3811], ["Bi", "1a", 0.3711, 0, 0.1181], ["Bi", "1a", 0.635, 0, 0.879], ["Bi", "1a", 0.8834, 0, 0.6311], ["Bi", "1b", 0.118, 0.5, 0.8783], ["Bi", "1b", 0.3636, 0.5, 0.6243], ["Bi", "1b", 0.6234, 0.5, 0.3755], ["Bi", "1b", 0.8726, 0.5, 0.1188]], "relaxed_in": "r²SCAN", "starting_structure": "a calculated one from the Open Quantum Materials Database"}, "ground_state": {"method": "r²SCAN", "program": "our DFT code", "energy_above_hull_meV_per_atom": 9, "magnetic_order": "none"}, "run_times": {"this_property": ["Our DFT code, r²SCAN single point with Bader charges (24 atoms, 210 k-points): 1.7 min on 16 vCPUs (AMD EPYC)."]}}